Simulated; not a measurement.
{"formula": "Cu2NiS4", "space_group": "Imma", "property": "Bader charges", "method": {"name": "r²SCAN, with Bader's analysis of the density", "program": "our DFT code", "known_error": "In our tests on over 100 crystals, our DFT code's and VASP's mean charges of an element differed by 0.01 e in the median, and by about 0.3 e at most, in perchlorates, where our DFT code's match a calculation with all the electrons."}, "notes": ["Sites are numbered by element in the order of the structure's list, and are given only where an element's atoms differ by 0.05 e or more.", "A Bader charge is not an oxidation state: in a salt it's usually smaller, and in an alloy it also counts how the atoms share the space.", "Our own script averages the atoms' charges, and gives any maximum of the density on a bond between two like atoms of a non-metal or metalloid to those atoms.", "Electrons between the atoms, as in an electride, count as an atom's unless the density has a maximum there."], "values": {"mean_charges_e": {"Cu": 0.68, "Ni": 0.77, "S": -0.53}, "charges_of_unlike_sites_e": {"Cu1": 0.75, "Cu2": 0.62}, "mean_basin_volumes_Å3": {"Cu": 11.6, "Ni": 9.2, "S": 19.9}}, "structure": {"cell": {"a": 6.685, "b": 6.74, "c": 9.928}, "sites": [["Cu", "4c", 0.25, 0.25, 0.25], ["Cu", "4e", 0, 0.25, 0.6369], ["Ni", "4a", 0, 0, 0], ["S", "8h", 0, 0.0161, 0.2294], ["S", "8i", 0.2299, 0.25, 0.0008]], "relaxed_in": "r²SCAN", "starting_structure": "a calculated one from the Alexandria database"}, "ground_state": {"method": "r²SCAN", "program": "our DFT code", "energy_above_hull_meV_per_atom": 89, "magnetic_order": "none"}, "run_times": {"this_property": ["Our DFT code, r²SCAN single point with Bader charges (14 atoms, 432 k-points): 12 s on 16 vCPUs (AMD EPYC)."]}}